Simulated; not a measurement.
{"formula": "C8H16FeN4Na2O4S2", "space_group": "P2_1/c", "property": "effective masses", "method": {"name": "r²SCAN+rVV10 without spin–orbit coupling or phonons, as the bare bands' conductivity masses, averaged over each edge's carriers at 300 K", "program": "The DFT code and BoltzTraP2 26.3.1"}, "notes": ["The layers lie in the ab plane.", "A carrier's mass is the harmonic mean over directions.", "The distance to the next band is the least at one k-point, among the states within 0.1 eV of the edge.", "A density-of-states mass gives the effective density of states at 300 K, and can lie under the conductivity mass where a band isn't parabolic.", "Values are capped at 50 mₑ. A heavier mass is only rough, and the interpolation's noise can make it far too light.", "Coordinates of k are in the reciprocal axes of the conventional cell.", "The remaining notes are on the crystal's structure and ground state.", "The gap in r²SCAN+rVV10 is typically 20 to 30% too narrow, by our tests."], "caution": "Some of these results are doubtful; see the notes after them.", "structure": {"cell": {"a": 6.697, "b": 8.435, "c": 14.067, "beta": 111.62}, "sites": [["Na", "2a", 0, 0, 0], ["Na", "2b", 0.5, 0, 0], ["Fe", "2c", 0, 0, 0.5], ["C", "4e", 0.0988, 0.175, 0.7265], ["C", "4e", 0.1613, 0.1744, 0.4829], ["C", "4e", 0.2304, 0.5823, 0.113], ["C", "4e", 0.3126, 0.5782, 0.8669], ["O", "4e", 0.1663, 0.6799, 0.4346], ["O", "4e", 0.3631, 0.5289, 0.6355], ["N", "4e", 0.2495, 0.2139, 0.9687], ["N", "4e", 0.3642, 0.6377, 0.1846], ["H", "4e", 0.0298, 0.252, 0.7686], ["H", "4e", 0.1364, 0.0593, 0.7631], ["H", "4e", 0.2419, 0.2271, 0.7198], ["H", "4e", 0.2733, 0.04, 0.3348], ["H", "4e", 0.3391, 0.6614, 0.8134], ["H", "4e", 0.3762, 0.6401, 0.656], ["H", "4e", 0.4531, 0.5746, 0.9372], ["H", "4e", 0.4478, 0.0306, 0.1966], ["S", "4e", 0.0994, 0.655, 0.8988]], "relaxed_in": "r²SCAN+rVV10", "starting_structure": "a measured one from the Crystallography Open Database"}, "values": {"electron_mass_mₑ": 7.6, "electron_masses_by_direction_mₑ": {"at 13° from c": 4.6, "at 13° from the normal to the bc plane": 9.7, "along b": 14}, "electron_mass_within_layers_mₑ": 9.4, "electron_density_of_states_mass_mₑ": 6.4, "effective_density_of_conduction_states_at_300_K_per_cm3": 4.1e+20, "conduction_bottom_at": "zone-boundary point k = (0.5, 0, 0)", "distance_to_the_next_conduction_band_eV": 0.0, "hole_mass_mₑ": "over 50", "hole_masses_by_direction_mₑ": {"along b": "over 50", "at 14° from a": "over 50", "at 14° from the normal to the ab plane": "over 50"}, "hole_mass_within_layers_mₑ": "over 50", "hole_density_of_states_mass_mₑ": 24, "effective_density_of_valence_states_at_300_K_per_cm3": 3e+21, "valence_top_at": "zone-boundary point k = (0.5, 0, 0)", "distance_to_the_next_valence_band_eV": 0.0}, "ground_state": {"method": "r²SCAN+rVV10", "program": "dft", "energy_above_hull_meV_per_atom": 220, "magnetic_order": "none"}, "notes_on_the_results": {"notes": ["Holes, whose edge lies at the zone-boundary point k = (0.5, 0, 0): 97 mₑ along b, 300 at 14° from a and 970 at 14° from the normal to the ab plane, with a harmonic mean of 200. Within the layers the mass runs from 97 mₑ along b to 310 along a, with a harmonic mean of 150. Their density-of-states mass, with all bands and valleys, is 24.1 mₑ. At the edge's own wavevector, the next band lies 0.01 eV lower. Among the states within 0.1 eV of the edge, that vertical distance falls to zero.", "The remaining notes are on the crystal's structure and ground state.", "Its volume ends 6% smaller than in the measured structure from which it began. The calculation leaves out thermal and zero-point expansion."], "on_the_method": {"known_error": "We have no test on bands as narrow as its electrons' and holes', whose masses depend strongly on the functional, and whose real carriers often hop as small polarons."}}, "run_times": {"this_property": ["r²SCAN+rVV10 single point with band energies, 6 runs (74 atoms, 18 k-points): from 11 s (bands at 1 k-point) to 99 s (bands at 320 k-points) on 16 vCPUs (AMD EPYC), summing to 5.1 min.", "BoltzTraP2, band interpolation and Boltzmann transport (74 atoms, 8 bands, 153 irreducible k-points): 4 s on 4 vCPUs (AMD EPYC).", "Together these used 82 vCPU-minutes."]}}